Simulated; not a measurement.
{"formula": "Na3IrO4", "space_group": "Cmmm", "property": "refractive index and optical absorption", "method": {"name": "r²SCAN by independent particles, moved to HSE06's gap, without excitons, local fields, phonons or spin–orbit coupling", "program": "dft", "known_error": "We have no test on magnets, and in our tests on 54 other crystals with direct gaps over 1.2 eV, it missed the refractive index measured below the gap by 3% on average."}, "notes": ["Spin–orbit coupling, which is left out, may change the gap and this spectrum.", "The onsets share the error of HSE06's gap. In our one test on a magnet of a 4d or 5d metal HSE06's gap was about 2 eV wider than the measured one, and in 44 magnetic insulators of 3d metals it missed by 0.7 eV on average.", "The remaining notes are on the crystal's structure and ground state.", "The magnetic orders were compared without spin–orbit coupling, which is strong on Ir, and can change which is lowest.", "r²SCAN can choose the wrong magnetic order, or give one to a crystal that really has none."], "caution": "Some of these results are doubtful; see the notes after them.", "values": {"refractive_index_at_long_wavelengths": 2.17, "electronic_permittivity": 4.71, "refractive_index_at_589_nm": 2.37, "refractive_index_at_589_nm_by_polarisation": {"along a": 2.03, "along b": 2.78, "along c": 2.24}, "birefringence_at_long_wavelengths": 0.534, "birefringence_at_589_nm": 0.754, "abbe_number": null, "onset_of_direct_absorption_at_1_per_μm_eV": 2.47, "onset_above_band_gap_eV": 0.21, "onset_of_direct_absorption_at_10_per_μm_eV": 2.67, "direct_absorption_at_589_nm_per_μm": 0, "efficiency_of_an_ideal_solar_cell_0.5_μm_thick_by_direct_absorption_percent": 10.8}, "structure": {"cell": {"a": 6.399, "b": 9.073, "c": 3.183}, "sites": [["Na", "2a", 0, 0, 0], ["Na", "4f", 0.25, 0.25, 0.5], ["Ir", "2b", 0.5, 0, 0], ["O", "4h", 0.2958, 0, 0.5], ["O", "4i", 0, 0.2903, 0]], "relaxed_in": "r²SCAN", "starting_structure": "a calculated one, made by putting other elements into a structure from the Materials Project or the Crystallography Open Database and relaxing it with the learned potential PET-OMat"}, "ground_state": {"method": "r²SCAN", "program": "dft", "energy_above_hull_meV_per_atom": 18, "magnetic_order": "antiferromagnetic"}, "notes_on_the_results": {"notes": ["Every transition is moved up by 1.31 eV, which makes the least direct gap 2.45 eV, as in HSE06. The band gap in HSE06 is 2.26 eV, and without phonons nothing is absorbed between the two.", "The transition across r²SCAN's least direct gap is weak: its Kane energy 2|p|²/m is 0.03 eV, as a mean over polarisations (0.00 along a, 0.00 along b and 0.10 along c). No transition at that point up to 3.0 eV higher has a mean Kane energy of 1 eV.", "Some polarisation reaches 1 per μm at 2.45 eV, and at 2.67 eV all of them do, a spread of 0.22 eV. By axis, it is first reached at 2.62 eV along a, 2.52 eV along b and 2.45 eV along c. In between, the strongest absorption falls back to 1.7 per μm, at 2.58 eV.", "Up to 9 eV, the mean ε₂, smoothed by 0.1 eV, has 5 peaks, of which the lowest in energy and the most prominent are 4.2 at 2.8 eV, 8.2 at 4.0 eV, 4.4 at 7.1 eV and 9.0 at 8.7 eV.", "The mean index rises by 0.3798 from 656 to 486 nm, for an Abbe number of 3.6, which doesn't count, since the crystal absorbs at or near those wavelengths.", "Sunlight (AM1.5G) offers 9.5 mA/cm² above the band gap of 2.26 eV, of which a film 500 nm thick on a mirror, with no reflection at its front, absorbs 6.0 by direct transitions. With only the radiative loss of a perfect absorber with that gap, a film's efficiency would be 10.8%. That is as uncertain as the absorption near the edge.", "The shift exceeds the gap that it corrects, so the strength of the absorption near the edge is uncertain. Where that absorption is strong, the index is uncertain too, even at long wavelengths. In a magnet one shift for all transitions is crude, and those within an ion's own shell, which colour many such crystals, are missing. If p, d or f levels of Ir form a band edge, spin–orbit coupling mixes them, which can brighten a weak or forbidden transition, though not one that parity forbids, and can shrink the spread between polarisations.", "The remaining notes are on the crystal's structure and ground state.", "The crystal lies 18 meV per atom above another structure of this formula, one from our own calculations in space group C2/m.", "Without a U, the gap in r²SCAN of a compound with moments on an open d shell can be several times too narrow.", "By the formula's charges, its Ir has four 5d electrons, and in an octahedron spin–orbit coupling usually leaves such an ion with no moment (J = 0). So the real crystal may well have no moments on Ir, and no order of them. In our tests K₂OsBr₆ and Ba₂YIrO₆ kept their moments even with the coupling, though both are really non-magnetic (Warzanowski et al., doi:10.1103/PhysRevB.108.125120, 2023; and Hammerath et al., arXiv:1707.06027, 2017)."]}, "run_times": {"this_property": ["HSE06 single point with band energies (16 atoms, 48 k-points, bands at 2 k-points, spin-polarised): 18 s on 16 vCPUs (AMD EPYC).", "r²SCAN single point with independent-particle optics (16 atoms, 192 k-points, 96-point k-mesh for the optics, 121 bands, k·p interpolation between the k-points, spin-polarised): 32 s on 16 vCPUs (Intel Xeon).", "r²SCAN single point with independent-particle optics (16 atoms, 192 k-points, 1 k-point for the optics, 31 empty bands, spin-polarised): 14 s on 16 vCPUs (Intel Xeon).", "Together these used 17 vCPU-minutes."]}}